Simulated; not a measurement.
{"formula": "Na3Ag3CuF8", "space_group": "C2/m", "property": "refractive index and optical absorption", "method": {"name": "r²SCAN by independent particles, moved to HSE06's gap, without excitons, local fields, phonons or spin–orbit coupling", "program": "dft", "known_error": "We have no test on magnets, and in our tests on 54 other crystals with direct gaps over 1.2 eV, it missed the refractive index measured below the gap by 3% on average."}, "notes": ["The onsets share the error of HSE06's gap. In our tests on 44 magnetic insulators of 3d metals, HSE06 missed the measured gap, mostly an edge of absorption, by 0.7 eV on average, and was usually too wide.", "Coordinates of k are in the reciprocal axes of the conventional cell.", "The remaining notes are on the crystal's structure and ground state.", "r²SCAN can choose the wrong magnetic order, or give one to a crystal that really has none."], "caution": "Some of these results are doubtful; see the notes after them.", "structure": {"cell": {"a": 11.305, "b": 6.442, "c": 6.766, "beta": 121.35}, "sites": [["Na", "2a", 0, 0, 0], ["Na", "4e", 0.25, 0.25, 0], ["Ag", "2d", 0, 0.5, 0.5], ["Ag", "4f", 0.25, 0.25, 0.5], ["Cu", "2b", 0, 0.5, 0], ["F", "4i", 0.2345, 0, 0.2137], ["F", "4i", 0.2628, 0, 0.7704], ["F", "8j", 0.0138, 0.2883, 0.8121]], "relaxed_in": "r²SCAN", "starting_structure": "a calculated one from the Alexandria database"}, "values": {"refractive_index_at_long_wavelengths": 1.54, "electronic_permittivity": 2.38, "refractive_index_at_589_nm": 1.56, "refractive_index_at_589_nm_by_polarisation": {"nearly perpendicular to the bc plane": 1.55, "along b": 1.56, "at 9° from c": 1.57}, "birefringence_at_long_wavelengths": 0.016, "birefringence_at_589_nm": 0.018, "abbe_number": 46, "onset_of_direct_absorption_at_1_per_μm_eV": 3.54, "onset_above_band_gap_eV": 0.04, "onset_of_direct_absorption_at_10_per_μm_eV": 6.84, "direct_absorption_at_589_nm_per_μm": 0, "efficiency_of_an_ideal_solar_cell_0.5_μm_thick_by_direct_absorption_percent": 0.4}, "ground_state": {"method": "r²SCAN", "program": "dft", "energy_above_hull_meV_per_atom": 30, "magnetic_order": "ferromagnetic", "kind_of_order_is_decided_in_this_method": false}, "notes_on_the_results": {"notes": ["Every transition is moved up by 2.08 eV, which makes the least direct gap 3.51 eV, as in HSE06. That is also its band gap, to within 0.02 eV.", "The transition across r²SCAN's least direct gap, at a point near k = (0.05, 0.51, −0.5), is forbidden or nearly so: its Kane energy 2|p|²/m is under 0.01 eV. No transition at that point up to 3.0 eV higher has a mean Kane energy of 1 eV.", "Some polarisation reaches 1 per μm at 3.51 eV, but from 3.61 to 4.21 eV none does, and only at 4.33 eV do they all. The first polarisation lies nearly perpendicular to the bc plane and the last along b, 90° apart. In between, the strongest absorption falls back to 0.00 per μm, at 3.77 eV.", "Up to 11 eV, the mean ε₂, smoothed by 0.1 eV, has peaks of 0.26 at 4.4 eV, 1.5 at 7.4 eV and 2.2 at 8.4 eV.", "The shift exceeds the gap that it corrects, so the strength of the absorption near the edge is uncertain. Where that absorption is strong, the index is uncertain too, even at long wavelengths. In a magnet one shift for all transitions is crude, and those within an ion's own shell, which colour many such crystals, are missing.", "A weaker band lies below the main absorption, and the onset at 1 per μm may be either's.", "The remaining notes are on the crystal's structure and ground state.", "The magnetic order is undecided, since the lowest states are too close to rank with confidence.", "The gap depends on the order: in r²SCAN and on the same k-points, another state, with opposed spins and no net moment, has a gap that is 0.10 eV wider.", "Without a U, the gap in r²SCAN of a compound with moments on an open d shell can be several times too narrow."]}, "run_times": {"this_property": ["HSE06 single point with band energies (15 atoms, 36 k-points, bands at 5 k-points, spin-polarised): 71 s on 16 vCPUs (Intel Xeon).", "r²SCAN single point with independent-particle optics (15 atoms, 6×6×6 k-mesh, 126 bands, k·p interpolation between the k-points, spin-polarised): 76 s on 16 vCPUs (Intel Xeon).", "r²SCAN single point with independent-particle optics (15 atoms, 6×6×6 k-mesh, 1 k-point for the optics, 20 empty bands, spin-polarised): 41 s on 16 vCPUs (Intel Xeon).", "Together these used 50 vCPU-minutes."]}}